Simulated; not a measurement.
{"title": "Selective deposition: binding and first reactions of thiophene on bare Mo(110)", "notation": "A star marks what is bound to the surface.", "series": [{"series": "Selective deposition: thiophene on each surface", "what_changes": "the surface"}, {"series": "Selective deposition: each inhibitor on bare Mo(110)", "what_changes": "the inhibitor"}], "method": {"slab": "The slab was cut from the bulk crystal, with 4 atomic layers. The lowest 2 are held at the bulk's places. For this record DFT relaxed all but the 32 held atoms of the slab's 64 (Mo₆₄), in a periodic cell of 10.89 by 10.89 Å at 109° (1.12 nm²) that is 25 Å high.", "dft": "Plane-wave PAW DFT, with a cutoff of 510 eV (around which the plane waves fade out), a 3×3 mesh of k-points centred on Γ, Gaussian smearing of 0.2 eV and a dipole correction. Each gas is one molecule in a box, at the same cutoff. Structures were converged on r²SCAN+rVV10's own forces, to 0.03 eV/Å unless a doubt says otherwise, by our optimiser, in which a learned potential only chooses the next point. Each energy is then a single point with a search for lower electronic states, magnetic ones included. The values in optB88-vdW, rev-vdW-DF2 and RPBE are such single points on r²SCAN+rVV10's structures, and not those methods' own minima or saddles. RPBE has no dispersion term, so can put a state that dispersion binds, as it does a large adsorbed molecule, far too high.", "search_for_poses": "Poses of the whole molecule were proposed by the learned potential PET-MAD-S 1.6.0 and another learned potential, from 240 starts and by brief heating. DFT relaxed 7 of the lowest. The bound state is the lowest that stayed whole, of those and of the reactions' own starts, and a lower one may exist.", "search_for_reactions": "The sorts of reaction were chosen by rule, from the molecule's groups and the face's sites. Each was searched with the potential PET-MAD (PET-MAD-S 1.6, learned from r²SCAN without spin), with D3(BJ) added, from many docked starts at a few sites of each kind and from the lowest poses, by climbing from half-made bonds and by driving them. DFT followed the likeliest paths of the likeliest sorts, going by their tops and by how firmly their products are held. A product is its own path's, and a lower one may lie at another site. A saddle has a negative curvature in DFT, and was followed down on both sides. No barrier was searched for between the gas, the bound state and a path's own start. A lower path, or another reaction altogether, may exist.", "warnings": "The optimiser's points go through the program's interface for dynamics, which can warn of a trajectory's energy whenever the search jumps to an unrelated structure. A real change of electronic state at a given structure shows against its single point, and is then listed as a doubt.", "states": "All of these are r²SCAN+rVV10's, unless a key names another method. An atom's number is its place in the cell, and a bonded neighbour is any atom within about 1.3 times the sum of the covalent radii, which at a saddle can be a mere contact. Energies count from the surface before the step, with any arriving gas far away. An imaginary wavenumber is from DFT's curvature along a direction that the optimiser's model gave, so its size is a lower limit. Where a molecule has no bound empty level, its LUMO is a state of its box. A d band's centre is taken from 10 eV below the Fermi level to 5 eV above. The dipole is the whole cell's, and is positive where its positive end is on top. Lists of vibrations hold the other atoms still, and so can give a smaller imaginary one. Positions are those of the molecule and the atoms that hold it, with the vacuum along +z."}, "known_errors": ["This method's transition states missed our check against measurements: r²SCAN+rVV10 put 18 of 19, mostly of small molecules on silicon and metals, lower against the gas than experiments do, and was off by 0.38 eV on average (76% of their mean size, or 3.7 decades in a rate at 250 °C), and rev-vdW-DF2 by 0.30 eV (59%). A second check judged r²SCAN+rVV10's mean errors by pass marks that we fixed beforehand. Its measurements are mostly of small molecules, and its desorptions mostly of weakly bound ones, near 200 K. The 55 free-energy barriers to desorption from metals were 22% off, mostly too high, which passes, but is no better than guessing one value for all (rev-vdW-DF2 was 30% off, mostly too low, and misses). Without Au and Ag r²SCAN+rVV10's error is 32%, which would miss. The 31 on bare oxides and graphite were 18% off, which passes (rev-vdW-DF2 was 29% off, and misses). The 20 prefactors of desorption were 1.5 decades off, mostly too high, which only just passes, but is no better than guessing one value for all. The 16 free-energy barriers to a first reaction on metals were 26% off, mostly too low, which misses (rev-vdW-DF2 was 26% off, mostly too low, and misses). The 14 free-energy barriers to a layer's decomposition on metals were 51% off, mostly too high, which misses, and is no better than guessing one value for all (rev-vdW-DF2 was 50% off, and misses). The worst was four times too high, in a perfect layer that left its fragments no free site, and 3 more layers gave no value. The 10 chances that a precursor reacts at a collision were 4.2 decades off, too high in 8, which misses, and is no better than guessing one value for all (rev-vdW-DF2 was 4.0 decades off, too high in 8, and misses). About half of those references are our estimates from the dose that saturates a face, whereas the calculation is for its best site. The 12 chances that H₂ or CH₄ reacts at a collision with a metal were 1.6 decades off, too high in 12, which passes (rev-vdW-DF2 was 1.0 decades off, too high in 10, and passes). The 43 full layers' densities were 27% off, which misses. On metals the outcome was right for 42 of 43 molecules that react on heating, and 18 of 27 that leave whole, which misses. Another 5 of its slowest cases hadn't ended. No rate was checked for a precursor of Mo, Ru or Hf, on a native oxide, or for any precursor on a layer.", "In r²SCAN+rVV10, 39 bound states moved by 0.02 eV on average (1% of the binding), and by 0.2 eV at most. The tops of 34 fastest reactions moved by 0.11 eV (11% of the barrier): four were lower by 0.1 to 0.5 eV, and three were higher, the worst by 0.8 and 1.2 eV. Once a slower reaction's top fell by 0.5 eV, which made it the fastest. Both searches share their potentials and their rules for sites, so they can miss the same path.", "Outside the rates, energies are electronic ones, extrapolated to no smearing, with no zero-point, thermal or entropy terms and no spin–orbit coupling. They hold for this slab and coverage, and the slab's size wasn't varied for this case.", "The face is one ideal slab, without steps, defects or impurities other than any that its description names, and it carries one such molecule in each cell.", "These are calculated steps on ideal slabs, and no forecast of whether or where a film grows, even where the methods agree. A rule that we built on such steps called 22 of 50 published cases of selective deposition rightly (44%), where always saying “no selectivity” gets 25."], "binding": {"value": {"quantity": "adsorption energy, which is negative where it binds. With its sign turned it's the barrier to desorption, if none lies in the way of adsorption", "eV": {"r²SCAN+rVV10": -2.88, "optB88-vdW": -2.47, "rev-vdW-DF2": -2.63, "RPBE": -1.18}, "agreement": "The slab's 3 methods with dispersion agree on the sign, and span 0.41 eV, or 14% of r²SCAN+rVV10's value. RPBE, without dispersion, has the same sign as r²SCAN+rVV10."}, "relaxed_poses_above_the_lowest_in_r²SCAN+rVV10_eV": "0.00 (it reacted), 0.01 (it reacted), 0.06 (it reacted), 1.56, 1.56, 1.58, 3.02. These are the relaxations' own energies, before any search for a lower magnetic state.", "held_by": "6 bonds between its C and the face's Mo and 1 bond between its S and the face's Mo", "shortest_distances_Å": {"its C to the face's Mo": 2.15, "its S to the face's Mo": 2.46}, "its_most_stretched_bond": "C–S, by 9%", "states": {"the surface alone": {"bonded_neighbours_Å": {"Mo53": "10 Mo at 2.65 to 3.14", "Mo58": "10 Mo at 2.65 to 3.15"}, "bader_charges_e": {"Mo53": -0.07, "Mo58": -0.07}, "work_function_eV": 4.74, "d_band_centres_from_the_fermi_level_eV": {"Mo53": -0.34, "Mo58": -0.34}, "dipole_e_Å": 0.08}, "the free molecule": {"bonded_neighbours_Å": {"C66": "H71 1.08, C67 1.37, C65 1.42", "S68": "C67 1.71, C69 1.71"}, "bader_charges_e": {"C66": 0.01, "S68": 0.26}, "homo_lumo_gap_eV": {"r²SCAN+rVV10": 4.88}}, "the bound molecule": {"bonded_neighbours_Å": {"Mo53": "S68 2.46, 10 Mo at 2.68 to 3.21", "Mo58": "C66 2.15, C67 2.43, C65 2.47, 10 Mo at 2.73 to 3.21", "C66": "H71 1.08, C65 1.44, C67 1.47, Mo58 2.15", "S68": "C69 1.81, C67 1.86, Mo53 2.46"}, "bader_charges_e": {"Mo53": 0.21, "Mo58": 0.33, "C66": -0.19, "S68": -0.06, "sum over the atoms from the gas": -1.05}, "work_function_eV": 4.09, "dipole_e_Å": 0.46}}, "vibrations": {"method": "r²SCAN+rVV10, harmonic, with imaginary wavenumbers written as negative", "moving_atoms": "C4H4S", "zero_point_energy_less_the_reactants_eV": -0.07, "wavenumbers_per_cm": [3153, 3131, 3072, 2941, 1309, 1280, 1171, 1124, 1055, 981, 950, 924, 881, 802, 717, 692, 616, 562, 533, 480, 466, 317, 261, 230, 171, 87, 79]}, "positions_Å": "Mo53 6.32 5.10 12.63; Mo54 5.42 7.73 12.61; Mo57 9.15 5.13 12.72; Mo58 8.18 7.71 12.67; C65 9.11 6.74 14.73; C66 8.02 7.68 14.81; C67 6.75 7.01 14.50; S68 6.92 5.24 15.01; C69 8.73 5.32 14.86; H70 10.09 7.04 15.10; H71 8.07 8.58 15.41; H72 5.85 7.47 14.94; H73 9.25 4.69 15.57"}, "reactions": [{"sort": "scission of its C–S bond", "equation": "thiophene → C₄H₄S*, with its ring open", "reacting_bonds": {"where_the_path's_search_began": "over one Mo atom", "bonds_to_break": ["C69–S68"], "pairs_that_the_search_drew_together": ["C69–Mo52", "S68–Mo52"]}, "outcome": "One saddle was found on the path.", "doubts": ["Some of these results are doubtful; see the notes after them."], "values": [{"quantity": "barrier, from the bound molecule to the highest saddle", "eV": {"r²SCAN+rVV10": 0.05, "optB88-vdW": 0.02, "rev-vdW-DF2": 0.05, "RPBE": 0.01}, "agreement": "The slab's 3 methods with dispersion span 0.03 eV, about a value near zero."}, {"quantity": "energy of the highest saddle, from the reactants apart", "eV": {"r²SCAN+rVV10": -2.82, "optB88-vdW": -2.45, "rev-vdW-DF2": -2.58, "RPBE": -1.17}, "agreement": "The slab's 3 methods with dispersion agree on the sign, and span 0.37 eV, or 13% of r²SCAN+rVV10's value. RPBE, without dispersion, has the same sign as r²SCAN+rVV10."}, {"quantity": "reaction energy with all the products on the surface, from the reactants apart", "eV": {"r²SCAN+rVV10": -4.44, "optB88-vdW": -3.93, "rev-vdW-DF2": -4.08, "RPBE": -2.59}, "agreement": "The slab's 3 methods with dispersion agree on the sign, and span 0.51 eV, or 11% of r²SCAN+rVV10's value. RPBE, without dispersion, has the same sign as r²SCAN+rVV10."}], "notes": ["In the potential, 7 of the 17 paths that were found reached the product with no saddle."], "states": [{"state": "the path's start", "is": "a minimum", "energy_eV": -2.86, "lengths_Å": {"C69–S68": 1.8, "C69–Mo52": 2.17, "S68–Mo52": 3.01}, "bonded_neighbours_Å": {"Mo52": "C69 2.17, C65 2.55, 10 Mo at 2.71 to 3.26, S68 3.01", "S68": "C69 1.80, C67 1.80, Mo56 2.46, Mo52 3.01, Mo53 3.02", "C69": "H73 1.08, C65 1.46, S68 1.80, Mo52 2.17"}, "bader_charges_e": {"Mo52": 0.3, "S68": -0.05, "C69": -0.36, "sum over the atoms from the gas": -0.98}, "work_function_eV": 4.03, "dipole_e_Å": 0.5, "other_bonds_since_the_reactants": "Mo49–C65, Mo49–C66, Mo52–C65, Mo53–C66, Mo53–C67, Mo53–S68 and Mo56–S68 formed"}, {"state": "the saddle", "is": "a saddle", "energy_eV": -2.82, "lengths_Å": {"C69–S68": 1.83, "C69–Mo52": 2.18, "S68–Mo52": 2.81}, "imaginary_wavenumber_per_cm": 55, "bonded_neighbours_Å": {"Mo52": "C69 2.18, 10 Mo at 2.71 to 3.27, S68 2.81", "S68": "C67 1.80, C69 1.83, Mo56 2.48, Mo52 2.81, Mo53 2.93", "C69": "H73 1.09, C65 1.47, S68 1.83, Mo52 2.18"}, "bader_charges_e": {"Mo52": 0.28, "S68": -0.11, "C69": -0.35, "sum over the atoms from the gas": -0.92}, "work_function_eV": 4.02, "dipole_e_Å": 0.5, "other_bonds_since_the_reactants": "Mo49–C65, Mo49–C66, Mo53–C66, Mo53–C67, Mo53–S68 and Mo56–S68 formed"}, {"state": "the path's end", "is": "a minimum", "energy_eV": -4.44, "lengths_Å": {"C69–S68": 3.06, "C69–Mo52": 2.19, "S68–Mo52": 2.45}, "bonded_neighbours_Å": {"Mo52": "C69 2.19, S68 2.45, 10 Mo at 2.69 to 3.21", "S68": "C67 1.79, Mo56 2.39, Mo52 2.45, Mo53 2.91", "C69": "H73 1.15, C65 1.44, Mo52 2.19, Mo64 2.21, Mo49 2.27"}, "bader_charges_e": {"Mo52": 0.47, "S68": -0.41, "C69": -0.67, "sum over the atoms from the gas": -1.58}, "work_function_eV": 4.22, "dipole_e_Å": 0.37, "other_bonds_since_the_reactants": "Mo49–C65, Mo49–C66, Mo49–C69, Mo53–C67, Mo53–S68, Mo56–S68, Mo64–C69 and Mo64–H73 formed"}], "vibrations_at_its_top": {"method": "r²SCAN+rVV10, harmonic, with imaginary wavenumbers written as negative", "moving_atoms": "C4H4S", "zero_point_energy_less_the_reactants_eV": -0.06, "wavenumbers_per_cm": [3156, 3147, 3138, 3115, 1362, 1318, 1186, 1168, 1076, 990, 931, 913, 849, 779, 746, 694, 625, 580, 537, 524, 420, 358, 218, 202, 111, 92, -16]}, "positions_Å": {"the saddle": "Mo49 3.63 5.18 12.68; Mo52 4.49 2.53 12.69; Mo53 6.37 5.20 12.67; Mo56 7.29 2.52 12.62; C65 3.93 4.40 14.87; C66 4.92 5.42 14.86; C67 6.30 4.96 14.83; S68 6.26 3.16 14.78; C69 4.44 3.02 14.82; H70 2.97 4.58 15.34; H71 4.70 6.41 15.22; H72 7.04 5.38 15.51; H73 4.10 2.31 15.57", "the path's end": "Mo49 3.58 5.22 12.68; Mo52 4.53 2.51 12.77; Mo53 6.31 5.14 12.74; Mo56 7.36 2.52 12.59; Mo64 1.83 2.62 12.63; C65 3.48 4.73 14.87; C66 4.78 5.31 14.97; C67 6.06 4.68 14.88; S68 6.12 2.91 14.59; C69 3.16 3.54 14.13; H70 2.70 5.24 15.42; H71 4.80 6.30 15.44; H72 6.85 5.04 15.53; H73 2.18 3.12 14.56"}, "notes_on_the_results": {"doubts": ["At the saddle none of the step's own bonds is clearly forming or breaking: each is either well beyond a bond's length or little changed by the unstable mode, in which H70 moves most. So it's either a very loose saddle or that of another motion on the way, such as a group's turning. Values that rest on it are this path's, and a better path may lie lower."]}}], "other_sorts_that_were_searched": [{"sort": "scission of one of its C–H bonds", "equation": "thiophene → C₄H₃S* + H*, by C–H scission", "outcome": "The potential ranked it behind those above, so DFT didn't follow it."}], "rates": {"about": "Rates are by transition-state theory, from each named method's energies on r²SCAN+rVV10's structures, with a value for each temperature. The spread is the range of the methods' logarithms. rev-vdW-DF2 and optB88-vdW are close kin, so their agreement shows little. Gases are ideal, with their translation, rigid rotation, symmetry number and spin. Calculated vibrations are r²SCAN+rVV10's harmonic ones, of the whole molecule and of the surface's light atoms that it engages. A small imaginary one counts as real, and any under 50 cm⁻¹ is raised to that. Every site is taken to cover 0.2 nm², to match the calculated one, to ignore its neighbours and to trap each molecule that strikes it while it's empty. Desorption follows from that by detailed balance. “At once” marks a constant over kT/h, about 10¹³ s⁻¹, where this theory fails and no spread is given. A reaction's rate is how fast an unreacted site is converted for good, if that were its only reaction. A product can fall back until its by-product leaves, or until a further step uses it up, which is assumed to take a second. Only the time that a site spends unreacted is counted, so a rate can exceed that step's. The rate includes the wait for a molecule, so it can't exceed the collisions, and methods that all reach that limit may still differ on the barrier. Tunnelling, other conformers and a weakly bound molecule's free gliding are left out, so the spread isn't the whole error. These are single steps on an ideal face, and not rates of growth.", "celsius": [150, 250, 350, 450], "gas_pressure_Pa": 10, "log10_collisions_with_a_site_per_second": [4.4, 4.4, 4.4, 4.3], "the_whole_molecule": {"vibrations": "calculated", "entropy_of_adsorption_J_per_mol_K_at_250_C_and_1_bar": -184, "desorption": {"log10_prefactor_per_second_at_250_C": 17.8, "arrhenius_activation_energy_eV_at_250_C": {"r²SCAN+rVV10": 2.87, "rev-vdW-DF2": 2.62, "optB88-vdW": 2.46}, "log10_rate_constant_per_second": {"r²SCAN+rVV10": [-16.5, -9.9, -5.5, -2.3], "rev-vdW-DF2": [-13.5, -7.5, -3.5, -0.6], "optB88-vdW": [-11.6, -5.9, -2.2, 0.6], "spread": [4.9, 4.0, 3.3, 2.9]}}, "log10_share_of_sites_taken_if_it_did_not_react": {"r²SCAN+rVV10": [0.0, 0.0, 0.0, 0.0], "rev-vdW-DF2": [0.0, 0.0, 0.0, 0.0], "optB88-vdW": [0.0, 0.0, 0.0, 0.0], "spread": [0.0, 0.0, 0.0, 0.0]}}, "reactions": [{"equation": "thiophene → C₄H₄S*, with its ring open", "vibrations": "calculated", "over_its_transition_state_from_the_bound_molecule": {"log10_prefactor_per_second_at_250_C": 12.6, "arrhenius_activation_energy_eV_at_250_C": {"r²SCAN+rVV10": 0.08, "rev-vdW-DF2": 0.07, "optB88-vdW": 0.04}, "log10_rate_constant_per_second": {"r²SCAN+rVV10": [11.7, 11.8, 12.0, 12.0], "rev-vdW-DF2": [11.8, 11.9, 12.0, 12.1], "optB88-vdW": [12.1, 12.2, 12.3, 12.3], "spread": [0.4, 0.4, 0.3, 0.3]}}, "log10_reverse_rate_constant_per_second": {"r²SCAN+rVV10": [-6.5, -2.8, -0.2, 1.6], "rev-vdW-DF2": [-5.1, -1.6, 0.8, 2.5], "optB88-vdW": [-4.8, -1.4, 0.9, 2.6], "spread": [1.7, 1.4, 1.1, 1.0]}, "log10_chance_that_a_colliding_molecule_reacts_before_it_leaves": {"r²SCAN+rVV10": [0.0, 0.0, 0.0, 0.0], "rev-vdW-DF2": [0.0, 0.0, 0.0, 0.0], "optB88-vdW": [0.0, 0.0, 0.0, 0.0], "spread": [0.0, 0.0, 0.0, 0.0]}, "log10_rate_per_site_per_second": {"r²SCAN+rVV10": [4.4, 4.4, 4.4, 4.3], "rev-vdW-DF2": [4.4, 4.4, 4.4, 4.3], "optB88-vdW": [4.4, 4.4, 4.4, 4.3], "spread": [0.0, 0.0, 0.0, 0.0]}}]}, "run_times": ["placing of the adsorbate's starts, by geometry alone: 4 s on 4 vCPUs (AMD EPYC).", "relaxations with a learned potential, and not DFT, 2 runs (73 atoms): 1 to 21 s each on one shared H100.", "anneals by molecular dynamics, and relaxations with a learned potential, and not DFT, 2 runs (73 atoms): 10 to 67 s each on one shared H100.", "search for poses with the learned potential PET-MAD-S 1.6.0 and D3 (73 atoms): 762 s on 16 vCPUs (AMD EPYC).", "r²SCAN+rVV10 relaxation, with the learned potential PET-MAD choosing the steps, 8 runs (64 to 73 atoms): 94 to 682 s each on 16 vCPUs (AMD EPYC).", "r²SCAN+rVV10 single point, with a search for lower electronic states, 6 runs (64 to 73 atoms): 466 to 967 s each on 16 vCPUs (AMD EPYC).", "r²SCAN+rVV10 relaxation of a molecule in the DFT code, with the learned potential PET-MAD choosing the steps (9 atoms): 22 s on 8 vCPUs (AMD EPYC).", "r²SCAN+rVV10 single point of a molecule in the DFT code, with a search for lower electronic states (9 atoms): 33 s on 8 vCPUs (AMD EPYC).", "search for the step's paths with the learned potential PET-MAD and D3(BJ), 2 runs (73 atoms): 1,697 to 2,458 s each on 16 vCPUs (AMD EPYC).", "r²SCAN+rVV10 search for saddles and their ends in the DFT code, with the learned potential PET-MAD choosing the steps (73 atoms): 6,723 s on 16 vCPUs (AMD EPYC).", "rev-vdW-DF2 single point of a molecule in the DFT code, with a search for lower electronic states (9 atoms): 17 s on 8 vCPUs (AMD EPYC).", "optB88-vdW single point of a molecule in the DFT code, with a search for lower electronic states (9 atoms): 17 s on 8 vCPUs (AMD EPYC).", "RPBE single point of a molecule in the DFT code, with a search for lower electronic states (9 atoms): 9 s on 8 vCPUs (AMD EPYC).", "rev-vdW-DF2 single point, with a search for lower electronic states, 2 runs (64 to 73 atoms): 312 to 349 s each on 16 vCPUs (AMD EPYC).", "optB88-vdW single point, with a search for lower electronic states, 2 runs (64 to 73 atoms): 311 to 356 s each on 16 vCPUs (AMD EPYC).", "RPBE single point, with a search for lower electronic states, 2 runs (64 to 73 atoms): 313 to 342 s each on 16 vCPUs (AMD EPYC).", "rev-vdW-DF2 single points on 3 structures in the DFT code, with a search for lower electronic states (73 atoms): 1,124 s on 16 vCPUs (AMD EPYC).", "optB88-vdW single points on 3 structures in the DFT code, with a search for lower electronic states (73 atoms): 850 s on 16 vCPUs (AMD EPYC).", "RPBE single points on 3 structures in the DFT code, with a search for lower electronic states (73 atoms): 1,134 s on 16 vCPUs (AMD EPYC).", "r²SCAN+rVV10 force constants by finite differences in the DFT code, 3 runs (73 atoms): 2,184 to 2,383 s each on 16 vCPUs (AMD EPYC).", "r²SCAN+rVV10 force constants by finite differences in the DFT code (9 atoms): 174 s on 8 vCPUs (AMD EPYC)."]}